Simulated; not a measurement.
{"formula": "Rb2KWS4", "space_group": "I-4", "property": "band gap", "method": {"name": "HSE06, without phonons or spin–orbit coupling", "program": "dft", "known_error": "In our one test on a magnet of a 4d or 5d metal HSE06's gap was about 2 eV wider than the measured one, and in 44 magnetic insulators of 3d metals it missed by 0.7 eV on average."}, "notes": ["Whether the gap is direct is judged in the zone of the magnetic cell, which is twice as large as the crystal's primitive cell and folds its bands.", "Spin–orbit coupling, which is left out, may change this gap.", "An atomic sphere holds only a third to three quarters of a 4d or 5d ion's spin.", "The remaining notes are on the crystal's structure and ground state.", "The magnetic orders were compared without spin–orbit coupling, which is strong on W, and can change which is lowest.", "r²SCAN+rVV10 can choose the wrong magnetic order, or give one to a crystal that really has none."], "caution": "Some of these results are doubtful; see the notes after them.", "values": {"band_gap_eV": 0.84, "gap_type": "indirect", "least_direct_gap_eV": 1.05, "band_gap_with_spin_orbit_eV": null, "sizes_of_the_largest_moments_within_atomic_spheres_μB": {"W": 0.47}}, "structure": {"cell": {"a": 8.008, "c": 8.172}, "sites": [["Rb", "2a", 0, 0, 0], ["Rb", "2c", 0, 0.5, 0.25], ["K", "2b", 0, 0, 0.5], ["W", "2d", 0, 0.5, 0.75], ["S", "8g", 0.1604, 0.3247, 0.6048]], "relaxed_in": "r²SCAN+rVV10", "starting_structure": "a calculated one from the Alexandria database"}, "ground_state": {"method": "r²SCAN+rVV10", "program": "dft", "energy_above_hull_meV_per_atom": 94, "band_gap_eV": 0.1, "band_gap_with_spin_orbit_eV": 0.1, "magnetic_order": "antiferromagnetic"}, "notes_on_the_results": {"notes": ["HSE06 can hold up moments and open a false gap in a compound of a 4d or 5d metal that is really a metal, as many ruthenates and molybdates are.", "HSE06 with spin–orbit coupling isn't set up here for magnets. The change that the coupling makes in r²SCAN+rVV10 would leave a gap of 0.84 eV, but what it does to this partly filled shell there needn't hold in HSE06.", "The remaining notes are on the crystal's structure and ground state.", "Calculated moments can open a gap as narrow as this crystal's in one that is really a metal, as r²SCAN's do in TaSe₂, though a real gap may also be wider."]}, "run_times": {"this_property": ["HSE06 single point with band energies, 2 runs (16 atoms, 3×3×3 k-mesh, bands at 5 k-points, spin-polarised): 78 to 81 s each on 16 vCPUs (Intel Xeon).", "HSE06 single point with band energies (16 atoms, 3×3×3 k-mesh, bands at 5 k-points, spin-polarised): 41 s on 32 vCPUs (Intel Xeon).", "PBEsol+U single point, 2 runs (16 atoms, 8 k-points, spin-polarised): 12 s each on 4 vCPUs (Intel Xeon).", "PBEsol+U search for the lowest filling of the orbitals (16 atoms, 8 k-points, spin-polarised, light settings): 57 s on 4 vCPUs (Intel Xeon).", "Together these used 70 vCPU-minutes."]}}